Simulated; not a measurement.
{"formula": "Li2PuF6", "space_group": "P-31m", "property": "magnetic ground state among collinear orders", "method": {"name": "r²SCAN", "program": "dft", "known_error": "On compounds of Ce, Yb and the actinides in our tests, it told rightly whether a magnet has a net moment or is an antiferromagnet in 29 of 41, and gave moments to 30 of 43 that have no magnetic order."}, "notes": ["The moments are spins alone, and a site's is that within a sphere whose radius is about 0.4 of its atom's shortest bond.", "The values with spin–orbit coupling rest on a further run, with no atom moved and the spins started along c. All the others leave it out. A small change in an actinide's spin doesn't show that the coupling matters little.", "A partly filled 5f shell has several states in r²SCAN, and a calculation can end in one that is up to 0.1 eV per atom above the lowest, with another gap and another ranking of the magnetic orders.", "The moments on plutonium are the spins alone, without the orbital moment, which opposes the spin and is usually as large or larger. The real moments on plutonium, and their order, may be quite different, or they may vanish.", "r²SCAN puts the filled 5f levels of plutonium too high and the empty ones too low, so the real gap may be much wider than r²SCAN's, as it was by 1.5 to 2 eV in our tests of three dioxides."], "caution": "Some of these results are doubtful; see the notes after them.", "values": {"magnetic_order": "ferromagnetic", "kind_of_order_is_decided_in_this_method": false, "net_moment_μB_per_formula_unit": 4.0, "magnetisation_T": 0.44, "site_moments_μB": {"Pu": 3.52}, "with_spin_orbit": {"sizes_of_spin_moments_μB": {"Pu": 3.36}, "net_spin_moment_μB_per_formula_unit": 3.84}, "without_it_on_the_same_k_points": {"sizes_of_spin_moments_μB": {"Pu": 3.52}, "net_spin_moment_μB_per_formula_unit": 4.0}, "list_of_orders": [{"order": "parallel spins", "energy_meV_per_magnetic_atom": 0}, {"order": "spins opposed in half of the Pu–Pu pairs at 4.95 Å and 2/3 at 4.99 Å", "energy_meV_per_magnetic_atom": 0.1}, {"order": "spins opposed in all of the Pu–Pu pairs at 4.95 Å and 2/3 at 4.99 Å", "energy_meV_per_magnetic_atom": 0.1}, {"order": "spins opposed in none of the Pu–Pu pairs at 4.95 Å and 2/3 at 4.99 Å", "energy_meV_per_magnetic_atom": 0.2}]}, "structure": {"cell": {"a": 4.993, "c": 4.946}, "sites": [["Li", "2c", "1/3", "2/3", 0], ["Pu", "1b", 0, 0, 0.5], ["F", "6k", 0.3435, 0, 0.2302]], "relaxed_in": "r²SCAN", "starting_structure": "a calculated one from the Open Quantum Materials Database"}, "ground_state": {"method": "r²SCAN", "program": "dft", "energy_above_hull_meV_per_atom": 0}, "notes_on_the_results": {"notes": ["By their coarse meshes of k-points, the list's energies can be several meV off.", "The lowest orders that were compared lie within 1 meV per magnetic atom of each other, so in this method the crystal would order only below about 10 K, if at all, unless other pairs of spins couple more strongly.", "The magnetic order is undecided, since the lowest states are too close to rank with confidence. One of them has opposed spins and no net moment, and the values are for another.", "This is the lowest state found from six collinear starts. The list's distances and energies, per Pu, are from rougher runs with fewer k-points, on the structure relaxed from parallel spins. With the full k-points, and relaxed only where that promised a gain, the best other state of short period (spins opposed in all of the pairs at 4.95 Å and 2/3 at 4.99 Å) lies 0.1 meV per Pu higher. An order that turns over less often, as with two layers up and two down, or unevenly, as with one spin in four, lies closer to parallel spins, at +0.1 meV per Pu with the full k-points, but isn't counted as the best other state. In the rougher runs, an opposed order at +0.3 meV per Pu has a gap in r²SCAN that is 0.11 eV wider than parallel spins'. The list leaves out further states, from +0.3 up."]}}